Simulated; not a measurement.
{"formula": "SrMn2O4", "space_group": "Pmmn", "property": "altermagnetism and spin splitting", "method": {"name": "r²SCAN+U (U = 1.7 eV on Mn)", "program": "dft", "known_error": "Its classing of a given order agreed with a second analysis for all 137 antiferromagnets in our tests, and r²SCAN overstated the largest splitting by 40% in the one metal that we set against photoemission (Yang et al., arXiv:2405.12575)."}, "notes": ["These values belong to the calculated collinear order, which may well not be the real one, and another order would have others.", "The remaining notes are on the crystal's structure and ground state.", "In our tests on oxides, the gap in r²SCAN with a U missed measured ones by 0.5 eV on average, and was about as often too wide as too narrow.", "r²SCAN+U can choose the wrong magnetic order, or give one to a crystal that really has none."], "caution": "The crystal's structure or ground state is in some doubt; see the notes after the results.", "values": {"is_altermagnet": true, "largest_spin_moment_within_a_sphere_μB": 3.3, "wave_type": "d", "mean_splitting_in_the_top_1_eV_of_filled_states_eV": 0.018, "mean_splitting_in_the_bottom_1_eV_of_empty_states_eV": 0.006, "largest_splitting_in_those_filled_states_eV": 0.119, "is_clearly_below_other_sorts_of_order": false, "best_other_order_less_best_altermagnet_meV_per_magnetic_atom": 0.2}, "structure": {"origin_choice": 2, "cell": {"a": 5.649, "b": 11.562, "c": 5.702}, "sites": [["Sr", "2a", 0.25, 0.25, 0.1733], ["Sr", "2b", 0.25, 0.75, 0.3928], ["Mn", "4c", 0, 0, 0], ["Mn", "4e", 0.25, 0.0099, 0.5227], ["O", "4e", 0.25, 0.0941, 0.8715], ["O", "4e", 0.25, 0.5905, 0.1235], ["O", "8g", 0.0012, 0.5983, 0.6166]], "relaxed_in": "r²SCAN+U (U = 1.7 eV on Mn)", "starting_structure": "a guess, made by putting other elements into another crystal's structure, and relaxing or resizing it with learned potentials"}, "ground_state": {"method": "r²SCAN+U", "program": "dft", "energy_above_hull_meV_per_atom": 9, "magnetic_order": "antiferromagnetic"}, "notes_on_the_results": {"notes": ["In the calculated order, spins are opposed in all of the Mn1–Mn1 pairs at 2.82 Å and in all of the Mn2–Mn2 pairs at 2.85 Å. An element's sites are numbered as they come in the structure. The real crystal's pattern can be another.", "It is an altermagnet, of d-wave type. No translation or inversion takes one spin's atoms to the other's, but a twofold rotation does. So the two spins' bands are split, with a sign that changes across two surfaces through Γ. Of the orders that were searched, the best that isn't an altermagnet lies 1.4 meV per Mn higher. The two oppose about the same shares of the near pairs of spins, so a list of orders by those shares may show them as one. An order that alternates from cell to cell is no altermagnet. For each of the 7 distinct ways to double the cell, the one that is most like this order was also run, with no atom moved from this order's own relaxed structure. The lowest of those, which alternates across the (010) planes, lies within 0.5 meV per Mn of it, which is too close to rank. The energy that is given for the best other order counts the lowest of the doubled cells too.", "The splittings leave out spin–orbit coupling, and are between each band and the same band of the other spin at its k-point. A mean splitting is over a mesh of 251 k-points that is skewed to keep off the planes where symmetry allows no splitting. The largest splitting found in the top 1 eV of the filled states is 0.12 eV, between −1.11 and −1.00 eV from the valence top, at a point near k = (0.2, 0.09, 0.22). Bands are paired in order of energy, which understates a splitting where they cross. Here k is in the reciprocal axes of the conventional cell.", "The remaining notes are on the crystal's structure and ground state.", "In its magnetic order, a distortion shifts atoms by up to 0.09 Å, which is averaged out in the structure that is given."]}, "run_times": {"this_property": ["r²SCAN+U single point with band energies (28 atoms, 120 k-points, bands at 125 k-points, spin-polarised): 2.6 min on 16 vCPUs (AMD EPYC).", "r²SCAN+U single point, 8 runs (spin-polarised): from 30 s (28 atoms, 64 k-points) to 63 s (56 atoms, 32 k-points) on 16 vCPUs (AMD EPYC), summing to 6.6 min.", "Together these used 2.5 vCPU-hours."]}}